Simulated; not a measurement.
{"material": "amorphous Ge₃₃Sb₂₁Se₂₃Te₂₃", "family": "infrared chalcogenide glasses", "design": {"base": "Ge", "second": "Te", "second_percent": 23, "third": "Se", "third_percent": 23, "fourth": "Sb", "fourth_percent": 21}, "nominal_atomic_percent": {"Ge": 33.0, "Sb": 21.0, "Se": 23.0, "Te": 23.0}, "method": "One cell of this glass, which learned potentials quenched from the melt and DFT then relaxed. One cell's values scatter about the glass's. The melts were cooled under a load, which was chosen to bring six trial glasses near their measured densities. So fast a quench leaves more disorder than a real glass has, and the composition may really crystallise or unmix. VASP then calculated the cells in r²SCAN+rVV10 at one k-point, without spin. A cell counts as relaxed if no force is over 0.15 eV/Å. A learned potential proposes how the ions follow a strain or a field, and directions in which it slides are pinned. That can leave one cell's modulus a fifth too high. The moduli are Voigt's averages, an upper bound. Neighbours are counted within 0.4 Å of the sum of their covalent radii but not across four-membered rings, and their means are over the atoms. The mean bond length averages each kind of bond's median. The formation energy is from the elements' crystals and molecules, whose runs had their own cutoff and k-meshes, with no correction. The electrons' responses are plain r²SCAN's. The spectrum is of independent electrons on a finer mesh, with the empty bands raised by HSE06's shift. Tauc's line is fitted where α is 100,000 to 400,000 per cm. The index is at 1550 nm, from that spectrum alone. The index leaves out the defects' absorption, below the Tauc gap or under 0.25 eV in r²SCAN. A nearly gapless cell's index can be a fifth from the others'.", "check_against_measurements": {"summary": "Against measurements on chalcogenide films and glasses, this method's mean error, and its root-mean-square error in a change, were: density 3% low and 4% (32 cases, and 1 with no value); Young's modulus 14% low and 20% (32 cases); index 7% high and 11% (18 cases); dielectric constant κ 4% high and 24% (8 cases, and 2 with no value); Tauc gap 22% low and 29% (27 cases). Over amorphous materials of all sorts, they were 1% high and 2% for 50 bond lengths, and 1% high and 13% for 53 coordination numbers. Between like materials the Tauc gap did no better than predicting no change. There were too few cases to judge dielectric constant κ. No formation energy or thermal conductivity was compared.", "properties": {"density": {"bar": "met", "least_change_taken_as_resolved": "10%"}, "Young's modulus": {"bar": "missed, with an error in a change of 20%, against a bar of 13% and 44% for predicting no change", "least_change_taken_as_resolved": "22%"}, "refractive index": {"bar": "missed, with an error in a change of 11%, against a bar of 3.5% and 22% for predicting no change", "least_change_taken_as_resolved": "13%"}, "mean bond length": {"bar": "missed, with an error in a change of 2.7% among films, against a bar of 2% and 22% for predicting no change", "least_change_taken_as_resolved": "4%"}, "mean coordination number": {"bar": "missed, with an error in a change of 13% (15% among films), against a bar of 10% and 69% for predicting no change", "least_change_taken_as_resolved": "17%"}}, "failed": {"Tauc gap, between like materials": "an error in a change of 29%, against a bar of 9% and 24% for predicting no change"}}, "atoms_in_the_cell": {"Ge": 32, "Sb": 20, "Se": 22, "Te": 22}, "density_g_per_cm3": 5.383, "youngs_modulus_gpa": 24.28, "mean_coordination": 3.062, "mean_bond_length_angstrom": 2.661, "formation_energy_ev_per_atom": -0.014, "bulk_modulus_gpa": 21.67, "shear_modulus_gpa": 9.244, "failures": [], "structure_from_the_learned_potential": {"cubic_cell_side_angstrom": 14.195, "positions_angstrom": {"Ge": [[0.932, 10.522, 2.554], [0.266, 3.545, 12.331], [0.761, 8.848, 10.209], [12.297, 3.598, 9.155], [9.601, 5.467, 11.762], [3.315, 5.869, 7.349], [7.38, 9.859, 3.133], [7.733, 7.608, 4.283], [4.127, 8.158, 2.224], [9.206, 10.349, 9.691], [0.621, 4.153, 3.064], [5.217, 2.582, 5.796], [12.099, 1.51, 7.78], [6.43, 7.276, 13.265], [3.111, 3.815, 5.853], [4.598, 7.271, 9.029], [3.206, 9.202, 9.817], [10.124, 6.021, 5.699], [2.079, 10.81, 12.631], [9.331, 13.483, 11.321], [0.148, 6.497, 9.846], [12.446, 5.933, 8.428], [13.076, 2.604, 0.064], [10.537, 7.325, 1.564], [4.4, 8.248, 4.774], [10.729, 11.016, 0.032], [12.179, 0.236, 4.889], [2.997, 6.132, 12.975], [13.568, 4.056, 5.164], [12.658, 12.176, 8.98], [4.285, 13.256, 10.927], [1.861, 0.13, 13.43]], "Sb": [[8.88, 1.06, 0.451], [7.235, 13.924, 7.654], [4.918, 13.346, 3.29], [10.731, 7.78, 9.242], [6.867, 2.944, 3.734], [12.502, 12.957, 1.191], [0.553, 2.543, 9.871], [0.9, 2.443, 6.599], [11.018, 7.688, 12.144], [11.158, 12.523, 6.601], [1.007, 10.753, 6.406], [8.38, 6.148, 9.481], [8.251, 11.552, 6.383], [12.793, 6.526, 5.83], [5.375, 10.214, 6.609], [9.204, 4.15, 7.545], [0.688, 0.098, 4.844], [13.963, 5.907, 1.208], [7.72, 12.615, 3.761], [5.036, 2.466, 12.346]], "Se": [[11.583, 0.71, 13.742], [2.049, 5.141, 9.317], [2.933, 4.478, 3.581], [13.844, 5.89, 12.107], [4.098, 9.704, 11.975], [4.388, 0.094, 13.355], [0.772, 13.235, 7.248], [11.8, 4.353, 1.014], [12.732, 7.6, 2.696], [3.544, 11.092, 8.403], [2.676, 11.088, 4.224], [13.501, 9.748, 8.578], [11.114, 11.457, 10.858], [5.883, 6.307, 5.089], [0.214, 9.357, 12.47], [6.487, 8.483, 8.222], [2.393, 3.725, 13.433], [1.894, 8.448, 1.522], [5.786, 1.339, 2.037], [9.262, 5.88, 3.367], [10.863, 13.665, 3.002], [9.259, 8.229, 6.059]], "Te": [[7.19, 12.272, 10.184], [6.459, 3.332, 7.958], [4.065, 1.585, 9.863], [8.555, 9.132, 12.064], [12.723, 10.756, 4.942], [2.057, 7.617, 5.87], [8.408, 0.998, 5.047], [4.746, 5.908, 0.946], [2.437, 12.028, 0.683], [9.744, 0.553, 8.716], [5.779, 9.862, 1.077], [1.533, 12.789, 11.041], [9.986, 9.841, 2.463], [11.343, 2.767, 4.869], [0.486, 1.743, 1.981], [11.005, 3.291, 11.408], [5.214, 5.769, 11.15], [8.063, 5.205, 13.847], [7.851, 1.749, 12.066], [4.288, 0.117, 5.86], [8.483, 12.525, 13.999], [12.822, 0.492, 10.308]]}}, "structure_relaxed_by_dft": {"cubic_cell_side_angstrom": 14.211, "positions_angstrom": {"Ge": [[0.914, 10.452, 2.557], [0.321, 3.504, 12.245], [0.86, 8.832, 10.212], [12.449, 3.531, 9.078], [9.735, 5.414, 11.669], [3.446, 5.79, 7.416], [7.353, 9.915, 3.163], [7.651, 7.605, 4.21], [4.127, 8.141, 2.254], [9.147, 10.283, 9.54], [0.649, 4.272, 2.914], [5.181, 2.634, 5.808], [12.124, 1.394, 7.774], [6.663, 7.201, 13.417], [3.065, 3.871, 5.759], [4.66, 7.304, 9.072], [3.3, 9.225, 9.875], [10.067, 5.978, 5.609], [2.139, 10.814, 12.628], [9.301, 13.386, 11.383], [0.307, 6.456, 9.753], [12.603, 5.882, 8.335], [13.063, 2.634, 14.186], [10.44, 7.443, 1.5], [4.206, 8.229, 4.824], [10.757, 10.949, 0.166], [12.102, 0.277, 5.041], [3.096, 6.309, 13.016], [13.551, 4.11, 4.978], [12.483, 12.066, 9.0], [4.62, 13.51, 11.636], [1.6, 0.164, 13.45]], "Sb": [[8.889, 0.954, 0.559], [7.135, 13.91, 7.774], [4.771, 13.583, 3.291], [10.838, 7.726, 9.083], [6.994, 3.035, 3.922], [12.437, 12.992, 1.259], [0.694, 2.51, 9.742], [0.83, 2.478, 6.443], [11.096, 7.717, 12.008], [11.07, 12.384, 6.63], [1.103, 10.792, 6.386], [8.503, 6.086, 9.382], [8.01, 11.561, 6.387], [12.765, 6.552, 5.737], [5.299, 10.228, 6.594], [9.115, 4.011, 7.416], [0.574, 0.054, 4.785], [13.993, 6.023, 1.039], [7.534, 12.698, 3.782], [4.995, 2.723, 12.761]], "Se": [[11.566, 0.668, 13.733], [2.19, 5.004, 9.43], [2.925, 4.682, 3.514], [13.805, 5.819, 11.952], [4.171, 9.665, 12.075], [4.061, 0.504, 13.904], [0.792, 13.276, 7.206], [11.822, 4.477, 0.793], [12.679, 7.715, 2.496], [3.668, 11.14, 8.494], [2.728, 11.033, 4.162], [13.602, 9.82, 8.612], [11.073, 11.327, 10.878], [5.789, 6.296, 5.062], [0.234, 9.401, 12.442], [6.522, 8.422, 8.115], [2.361, 3.926, 13.507], [1.939, 8.461, 1.389], [5.827, 1.572, 2.164], [9.191, 5.866, 3.261], [10.8, 13.613, 3.099], [9.223, 8.228, 5.949]], "Te": [[7.189, 12.081, 10.225], [6.363, 3.543, 7.961], [4.254, 1.64, 10.291], [8.544, 9.035, 11.94], [12.859, 10.828, 4.903], [1.907, 7.489, 6.111], [8.392, 0.942, 5.212], [4.854, 5.889, 0.958], [2.306, 12.084, 0.659], [9.764, 0.376, 8.717], [5.723, 9.916, 1.103], [1.965, 12.848, 11.016], [9.994, 9.898, 2.627], [11.363, 2.845, 4.556], [0.462, 1.8, 1.941], [10.965, 3.144, 11.232], [5.355, 5.912, 11.252], [8.163, 4.962, 13.706], [7.639, 1.436, 12.269], [4.29, 0.175, 5.95], [8.503, 12.423, 14.082], [12.956, 0.309, 10.177]]}}, "run_times": ["melt and quench on a learned NEP in LAMMPS, and an anneal on PET-MAD-S 1.6, 6 runs (96 to 104 atoms): 1,029 to 1,738 s each on 4 vCPUs (AMD EPYC).", "r²SCAN+rVV10 relaxation in VASP, 6 runs (96 to 104 atoms): 452 to 1,302 s each on 16 vCPUs (AMD EPYC, Intel Xeon).", "r²SCAN response to a field in VASP, 2 runs (96 to 104 atoms): 2,724 to 3,872 s each on 16 vCPUs (AMD EPYC).", "r²SCAN+rVV10 force constants in VASP, 2 runs (96 to 104 atoms): 487 to 878 s each on 16 vCPUs (AMD EPYC, Intel Xeon).", "r²SCAN+rVV10 elastic constants in VASP, 6 runs (96 to 104 atoms): 708 to 1,430 s each on 16 vCPUs (AMD EPYC, Intel Xeon).", "HSE06 levels in VASP, 4 runs (96 to 104 atoms): 181 to 212 s each on 16 vCPUs (AMD EPYC, Intel Xeon).", "r²SCAN optical spectrum in VASP, 4 runs (96 to 104 atoms): 452 to 613 s each on 16 vCPUs (AMD EPYC, Intel Xeon).", "r²SCAN response to a field in VASP, with no result, 2 runs: 70 to 5,731 s each on 16 vCPUs (AMD EPYC, Intel Xeon)."]}